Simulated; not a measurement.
{"formula": "CuMn5S8", "space_group": "F-43m", "property": "orbital make-up of the electronic states", "method": {"name": "r²SCAN, with Löwdin's projections of the states", "program": "our DFT code", "known_error": "In our tests on 61 crystals, our DFT code and VASP agreed within 0.05 eV on a centre and 1 point on a share nine times in ten, but another choice of orbitals often changes a share by 10 to 60% of itself, and typically moves a centre by 0.1 eV, or by 0.3 for an early metal's d and 0.7 for a metal's p."}, "notes": ["Our DFT code projects the states on free atoms' orbitals, made orthogonal by Löwdin's method, and our own script averages over energy, so counts and shares are approximate.", "A shell's centre is the mean energy of the middle 80% of its filled states, over all its element's atoms, and its marks are the means around their 10% and 90% points. Its count includes its share of the bonds, so a formally empty shell has one too.", "Energies are from the Fermi level, and states are counted down to −12 eV, or −17 for S 3p. A shell may have gaps between its marks, so its centre is a mean and needn't be a level. Weight in a distant band can pull a mark far out, and the centre too.", "Densities of states are of both spins, and are converged to about 5%, except beside narrow peaks and in dips. Those at the Fermi level are averaged over about 0.1 eV, so beside a steep edge they take in its tail.", "The rest of the states lies in shells that aren't named, such as most elements' outer s, or in no orbital, as between the atoms. Most metals' empty p shells aren't projected on, so their neighbours' counts and shares take in part of that weight.", "The remaining notes are on the crystal's structure and ground state.", "Without a U, r²SCAN can turn an insulating sulfide or selenide with moments into a metal, as r²SCAN did GaV₄S₈ in our tests, though most such metals had no gap in HSE06 either.", "r²SCAN can give a metal moments that are too large, or that the real one lacks, and can choose the wrong order.", "r²SCAN's large moments on Mn made several metals' volumes over 5% too large in our tests."], "caution": "The crystal's structure or ground state is in some doubt; see the notes after the results.", "values": {"filled_shells": {"Cu 3d": {"electrons_per_atom": 9.6, "centre_eV": -2.57, "lower_mark_eV": -4.3, "upper_mark_eV": -1.4}, "Mn 3d": {"electrons_per_atom": 5.3, "centre_eV": -3.44, "lower_mark_eV": -5.1, "upper_mark_eV": -1.3}, "S 3p": {"electrons_per_atom": 4.8, "centre_eV": -3.73, "lower_mark_eV": -5.8, "upper_mark_eV": -1.3}}, "states_at_the_fermi_level_per_eV_per_atom": 0.42, "mean_states_per_eV_per_atom_in_ranges_from_the_fermi_level": {"−1.5 to 0 eV": 0.46, "−0.3 to 0 eV": 0.39, "0 to 0.3 eV": 0.49, "0 to 1.5 eV": 0.4}, "shares_at_the_fermi_level_percent": {"S 3p": 53, "Mn 3d": 37, "Cu 3d": 4, "the rest": 6}, "states_at_the_fermi_level_per_eV_per_atom_of_its_element": {"Cu 3d": 0.25, "Mn 3d": 0.43, "S 3p": 0.39}}, "structure": {"cell": {"a": 10.024}, "sites": [["Cu", "4a", 0, 0, 0], ["Mn", "4c", 0.25, 0.25, 0.25], ["Mn", "16e", 0.6257, 0.6257, 0.6257], ["S", "16e", 0.3845, 0.3845, 0.3845], ["S", "16e", 0.8681, 0.8681, 0.8681]], "relaxed_in": "r²SCAN", "starting_structure": "a calculated one from the Open Quantum Materials Database"}, "ground_state": {"method": "r²SCAN", "program": "our DFT code", "energy_above_hull_meV_per_atom": 19, "magnetic_order": "ferrimagnetic"}, "notes_on_the_results": {"notes": ["Within 1.5 eV of the Fermi level the density of states, per eV and atom and averaged over about 0.1 eV, is highest (0.85) at −1.45 eV. Within 1.5 eV of the Fermi level it is lowest (0.19) at −0.70 eV.", "The remaining notes are on the crystal's structure and ground state.", "Against the structure on which the magnetic orders were first compared, the lowest one's relaxation shifts atoms by up to 0.04 Å.", "The Mn ions lie on a symmetry axis and, by a rough count from the net moment, may have their d level partly filled, and no run started from a Jahn–Teller distortion that alternates from ion to ion. So r²SCAN could have missed a gap that needs such a distortion, or an order of the orbitals or charges."]}, "run_times": {"this_property": ["Our DFT code, r²SCAN single point with density of states (14 atoms, 6×6×6 k-mesh, 12×12×12 k-mesh for the density of states, spin-polarised): 58 s on 16 vCPUs (AMD EPYC)."]}}